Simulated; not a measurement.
{"formula": "Cu5MnF12", "space_group": "C2/m", "property": "band gap", "method": {"name": "HSE06, without phonons or spin–orbit coupling", "program": "dft", "known_error": "In our tests on 44 magnetic insulators of 3d metals, HSE06 missed the measured gap, mostly an edge of absorption, by 0.7 eV on average, and was usually too wide."}, "notes": ["HSE06 can hold up moments and open a false gap in a compound that is really a metal, as many with one d electron or a mixed valence are.", "The remaining notes are on the crystal's structure and ground state.", "r²SCAN+U can choose the wrong magnetic order, or give one to a crystal that really has none."], "caution": "The crystal's structure or ground state is in some doubt; see the notes after the results.", "structure": {"cell": {"a": 6.555, "b": 6.452, "c": 9.903, "beta": 95.07}, "sites": [["Cu", "2a", 0, 0, 0], ["Cu", "4i", 0.0104, 0, 0.67], ["Cu", "4i", 0.4965, 0, 0.1636], ["Mn", "2d", 0, 0.5, 0.5], ["F", "4g", 0, 0.2938, 0], ["F", "4i", 0.1926, 0, 0.4816], ["F", "4i", 0.2077, 0, 0.1516], ["F", "4i", 0.2135, 0, 0.8235], ["F", "8j", 0.0037, 0.2958, 0.6691]], "relaxed_in": "r²SCAN+U (U = 1.7 eV on Mn)", "starting_structure": "a guess, made by putting other elements into another crystal's structure, and relaxing or resizing it with learned potentials"}, "values": {"band_gap_eV": 2.05, "gap_type": null, "least_direct_gap_eV": null, "sizes_of_the_largest_moments_within_atomic_spheres_μB": {"Mn": 4.14, "Cu": 0.84}}, "ground_state": {"method": "r²SCAN+U", "program": "dft", "energy_above_hull_meV_per_atom": 13, "band_gap_eV": 0.24, "magnetic_order": "antiferromagnetic"}, "notes_on_the_results": {"notes": ["Whether the gap is direct is left open, since the calculated cell, of 36 atoms, is nearly 6 copies of a smaller one, whose bands it folds together.", "The remaining notes are on the crystal's structure and ground state.", "In its magnetic order, a distortion shifts atoms by up to 0.01 Å, which is averaged out in the structure that is given."]}, "run_times": {"this_property": ["HSE06 single point with band energies, 2 runs (36 atoms, 25 k-points, spin-polarised): 2.4 min (bands at 9 k-points) and 2.5 min (bands at 5 k-points) on 32 vCPUs (AMD EPYC)."]}}